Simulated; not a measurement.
{"material": "amorphous SiO₂/largely crystalline HfO₂ with an oxide layer of 75% Zr and 25% Ga", "family": "dipole layers between amorphous silica and largely crystalline hafnia", "design": {"dopant": "Ga", "codopant": "Zr", "share": 75}, "added_cations_1e14_per_cm2": {"Ga": 1.81, "Zr": 5.44}, "method": "Learned potentials made this structure. NEP89 quenched the two films, and PET-MAD relaxed them, and then, with every mass set to 25 u, melted the middle of the stack at 5000 K, held it at 3200 K for 4.5 ps, cooled it to 1400 K in 9 ps and then to 100 K, and relaxed it. r²SCAN at 500 eV (PAW, Γ point, dipole correction) then relaxed it for up to 12 steps, towards 0.12 eV/Å. Atoms tagged 0 stayed where the potentials put them, and those tagged 2 moved as one body. The undoped stacks' and crystalline oxides' values were calculated beforehand in the DFT code, with the same PAW files. A threshold shift is the vacuum step of a blank, which is the same stack with a layer of HfO₂, less this stack's.", "check_against_measurements": "This method missed its check: for six elements, differences between mean shifts were 0.32 V off, where 0.25 was allowed and predicting no change gives 0.44. That supports a large change's direction, and not its size. The other quantities are unchecked. No measured shift was compared for Ga. No measured shift was compared for Zr.", "limits": "There is no silicon channel, gate metal or fixed charge, and the layer was put at the interface by hand. The potentials have no explicit long-range electrostatics. PET-MAD's energies favour large dipoles more than r²SCAN's do, so it probably exaggerates differences between layers. The slab's free faces can set its gap. The melt's height is fixed by an assumed volume for each oxide, which the added thickness mostly repeats.", "note": "This is one small glass. Its step scatters from glass to glass by 0.6 to 1.2 V, depending on the layer, so only the mean of many is a prediction. A state's shares are as the DFT code divides it among the atoms, and another division would give other shares.", "zero_of_the_shifts": "The blank only adds HfO₂ to HfO₂, which should shift nothing, yet its vacuum step lies 0.26 ± 0.05 V from that of the stack with no layer, for an unknown cause. So the zero of these shifts is unsure by about that much, and those from the blank were mostly more negative than the measured ones. This layer's mean shift is negative from the blank and positive from the stack with no layer, so the calculation doesn't show which way it moves a threshold.", "threshold_shift_of_all_cells_V": {"mean": -0.152, "standard_error": 0.068, "cells": 128, "mean_from_the_stack_with_no_layer": 0.113}, "r2SCAN": {"vacuum_step_hafnia_less_silica_eV": -1.024, "slab_gap_eV": 3.854, "highest_filled_state_shares": {"O": 0.96, "Si": 0.0, "Hf": 0.04, "Zr": 0.0, "Ga": 0.0}, "lowest_empty_state_shares": {"O": 0.34, "Si": 0.02, "Hf": 0.13, "Zr": 0.51, "Ga": 0.01}, "threshold_shift_V": -0.364, "largest_force_left_eV_per_angstrom": 0.081, "dopants": {"Ga": {"effective_coordination_number": 3.89, "oxygen_bond_angstrom": 1.833, "share_of_its_oxygens_on_Si": 0.29, "share_of_its_oxygens_on_Hf": 0.57}, "Zr": {"effective_coordination_number": 5.14, "oxygen_bond_angstrom": 2.074, "share_of_its_oxygens_on_Si": 0.32, "share_of_its_oxygens_on_Hf": 0.68}}, "Si_O_Si_bridges": 42, "oxygens_on_one_Si": 12, "O_O_bonds": 0}, "structure_from_the_learned_potentials": {"cell_angstrom": [10.5, 10.5, 29.0], "elements": "O O O Si O O Si Si O O O O O O Si O O Si Si O O O Si O O Si Si Si Si O O O Si Si O O O O O O O O O Si O Si O O O O O O Si Si Si O Si O Si O Si O O Si O Si Si O O O O O O O Hf O O O Hf O O O Hf O O O O Hf Hf Hf O Hf Hf Hf O Hf Hf O Hf O Hf Hf O O O Hf Hf O O O O O Hf O O O Hf O O O Hf Hf O Hf O Hf Hf O O O O O O O O O Hf O O O O O O O O O Zr Zr O O O O O O Zr O Zr Zr Ga O Ga O Zr O O O O", "tags": "00101011101100111000011000001111010101111000110011001100011111110000110021212221121112122211212111211121221221111212221222212111111222112222121211111111111111111111111", "positions_angstrom": [[1.993, 1.491, 8.832], [4.124, 2.274, 7.435], [3.603, 8.611, 10.194], [9.264, 4.665, 5.911], [8.302, 8.67, 10.293], [5.684, 2.677, 5.404], [4.874, 8.98, 9.19], [4.181, 4.24, 10.842], [0.062, 1.876, 10.935], [8.797, 4.752, 7.465], [9.5, 6.756, 11.538], [0.646, 5.761, 9.632], [2.145, 7.383, 7.895], [10.11, 0.345, 8.587], [5.994, 6.193, 9.682], [1.996, 9.986, 14.961], [3.728, 3.229, 9.695], [0.971, 0.713, 7.824], [4.201, 2.12, 5.829], [4.209, 0.537, 5.467], [8.827, 8.846, 5.92], [5.523, 3.825, 11.706], [7.55, 9.916, 9.55], [0.707, 1.694, 6.542], [6.186, 9.282, 5.9], [2.077, 8.446, 6.662], [9.853, 7.606, 6.23], [4.667, 9.713, 6.288], [5.782, 3.998, 13.306], [7.674, 8.023, 13.004], [10.133, 4.724, 16.449], [6.791, 4.907, 9.028], [0.854, 7.152, 8.86], [10.239, 2.908, 12.188], [7.365, 2.613, 7.534], [4.547, 5.651, 10.129], [4.688, 10.034, 7.876], [5.992, 9.805, 10.023], [1.709, 6.733, 11.783], [1.036, 8.324, 10.012], [4.282, 4.085, 13.971], [10.065, 7.369, 7.856], [2.804, 2.816, 5.256], [7.881, 3.848, 8.452], [8.172, 0.727, 10.242], [9.486, 1.517, 9.757], [1.689, 9.894, 7.267], [1.978, 3.761, 7.533], [0.155, 4.479, 11.877], [6.871, 6.628, 10.975], [3.549, 8.567, 5.987], [7.71, 10.076, 7.924], [2.26, 8.269, 11.094], [0.323, 5.908, 11.217], [2.926, 2.761, 8.402], [8.186, 3.61, 5.237], [1.425, 3.113, 6.148], [5.617, 7.536, 8.791], [1.807, 0.597, 16.095], [0.342, 1.331, 16.258], [8.102, 7.568, 11.467], [8.67, 2.747, 12.476], [6.287, 2.686, 14.114], [1.581, 8.772, 13.944], [9.304, 6.249, 5.494], [7.235, 2.443, 5.912], [7.643, 9.903, 6.313], [7.726, 0.898, 5.621], [8.939, 3.037, 9.4], [2.904, 4.403, 11.778], [0.268, 4.088, 5.577], [0.856, 7.983, 5.679], [8.302, 4.84, 23.71], [9.355, 8.323, 20.067], [1.758, 3.087, 23.334], [1.459, 3.175, 18.0], [8.3, 1.341, 23.706], [0.286, 10.088, 21.949], [9.673, 8.338, 22.235], [1.98, 0.096, 17.635], [7.171, 8.165, 15.656], [0.284, 3.09, 21.947], [5.98, 8.339, 17.473], [6.936, 3.609, 17.592], [9.409, 3.022, 18.188], [3.009, 10.095, 21.751], [4.019, 8.343, 20.231], [1.759, 10.088, 23.336], [1.759, 6.587, 23.33], [7.009, 6.588, 23.338], [2.131, 4.842, 15.191], [2.866, 3.084, 19.586], [4.425, 8.34, 22.232], [3.001, 10.036, 19.575], [3.053, 8.34, 23.702], [0.263, 1.398, 18.488], [7.957, 6.642, 19.642], [8.284, 0.259, 14.368], [7.005, 3.088, 23.335], [2.627, 1.971, 15.634], [8.019, 3.134, 19.699], [0.233, 4.859, 18.463], [0.61, 1.339, 23.762], [6.73, 6.463, 17.89], [3.053, 4.838, 23.7], [9.672, 1.338, 22.235], [8.854, 8.992, 14.728], [5.862, 8.342, 23.763], [5.535, 3.087, 21.944], [1.703, 1.333, 19.862], [9.427, 1.414, 20.133], [4.501, 4.925, 16.456], [8.116, 10.072, 19.572], [3.011, 6.59, 21.746], [1.64, 8.462, 19.413], [5.537, 6.59, 21.948], [4.42, 1.338, 22.235], [0.612, 4.841, 23.76], [10.065, 8.607, 16.261], [8.26, 10.089, 21.751], [7.008, 10.088, 23.334], [9.671, 4.839, 22.235], [8.303, 8.338, 23.708], [5.433, 4.946, 18.354], [0.612, 8.336, 23.761], [2.806, 6.738, 19.661], [3.113, 6.431, 16.332], [9.738, 10.152, 18.352], [5.376, 1.379, 16.257], [4.206, 1.273, 20.0], [6.88, 4.836, 19.887], [8.259, 6.588, 21.752], [0.287, 6.588, 21.941], [5.86, 4.838, 23.759], [6.874, 8.363, 19.506], [1.725, 4.922, 19.832], [4.424, 4.838, 22.23], [5.859, 1.338, 23.761], [3.006, 3.084, 21.747], [3.051, 1.34, 23.71], [4.199, 4.823, 20.02], [8.257, 3.092, 21.75], [9.452, 4.764, 20.1], [5.539, 10.089, 21.942], [9.004, 2.95, 15.187], [2.163, 7.377, 14.613], [2.844, 5.58, 13.351], [4.402, 2.957, 15.779], [4.384, 6.768, 13.152], [2.328, 9.087, 12.478], [9.447, 6.526, 18.27], [7.015, 10.119, 17.767], [0.656, 2.669, 13.514], [6.947, 1.413, 19.619], [5.496, 1.046, 18.201], [6.624, 5.291, 13.847], [6.042, 7.147, 14.197], [0.679, 3.247, 15.402], [8.006, 1.976, 13.986], [1.572, 6.507, 17.733], [8.475, 3.796, 16.653], [4.491, 9.771, 18.138], [0.015, 8.232, 18.12], [4.154, 6.746, 18.163], [4.327, 2.981, 18.075], [0.016, 8.718, 13.614], [4.727, 7.615, 15.811]]}, "structure_after_r2SCAN": {"cell_angstrom": [10.5, 10.5, 29.0], "elements": "O O O Si O O Si Si O O O O O O Si O O Si Si O O O Si O O Si Si Si Si O O O Si Si O O O O O O O O O Si O Si O O O O O O Si Si Si O Si O Si O Si O O Si O Si Si O O O O O O O Hf O O O Hf O O O Hf O O O O Hf Hf Hf O Hf Hf Hf O Hf Hf O Hf O Hf Hf O O O Hf Hf O O O O O Hf O O O Hf O O O Hf Hf O Hf O Hf Hf O O O O O O O O O Hf O O O O O O O O O Zr Zr O O O O O O Zr O Zr Zr Ga O Ga O Zr O O O O", "tags": "00101011101100111000011000001111010101111000110011001100011111110000110021212221121112122211212111211121221221111212221222212111111222112222121211111111111111111111111", "positions_angstrom": [[1.993, 1.491, 8.832], [4.124, 2.274, 7.435], [3.623, 8.58, 10.165], [9.264, 4.665, 5.911], [8.347, 8.664, 10.26], [5.684, 2.677, 5.404], [4.891, 8.967, 9.17], [4.22, 4.229, 10.794], [0.098, 1.851, 10.894], [8.797, 4.752, 7.465], [9.508, 6.688, 11.458], [0.679, 5.738, 9.592], [2.145, 7.383, 7.895], [10.11, 0.345, 8.587], [5.992, 6.198, 9.636], [2.025, 9.892, 14.898], [3.78, 3.21, 9.657], [0.971, 0.713, 7.824], [4.201, 2.12, 5.829], [4.209, 0.537, 5.467], [8.827, 8.846, 5.92], [5.577, 3.821, 11.625], [7.566, 9.907, 9.545], [0.707, 1.694, 6.542], [6.186, 9.282, 5.9], [2.077, 8.446, 6.662], [9.853, 7.606, 6.23], [4.667, 9.713, 6.288], [5.842, 3.956, 13.228], [7.722, 7.98, 12.942], [10.188, 4.68, 16.341], [6.784, 4.908, 8.996], [0.854, 7.152, 8.86], [10.299, 2.878, 12.15], [7.365, 2.613, 7.534], [4.547, 5.656, 10.091], [4.688, 10.034, 7.876], [6.013, 9.768, 10.02], [1.743, 6.692, 11.734], [1.041, 8.316, 10.009], [4.332, 4.01, 13.873], [10.065, 7.369, 7.856], [2.804, 2.816, 5.256], [7.881, 3.848, 8.452], [8.173, 0.724, 10.24], [9.487, 1.51, 9.748], [1.689, 9.894, 7.267], [1.978, 3.761, 7.533], [0.22, 4.448, 11.854], [6.873, 6.639, 10.92], [3.549, 8.567, 5.987], [7.71, 10.076, 7.924], [2.287, 8.227, 11.064], [0.358, 5.868, 11.176], [2.926, 2.761, 8.402], [8.186, 3.61, 5.237], [1.425, 3.113, 6.148], [5.62, 7.532, 8.736], [1.842, 0.511, 16.02], [0.379, 1.247, 16.177], [8.134, 7.538, 11.407], [8.729, 2.738, 12.42], [6.353, 2.637, 14.006], [1.609, 8.683, 13.886], [9.304, 6.249, 5.494], [7.235, 2.443, 5.912], [7.643, 9.903, 6.313], [7.726, 0.898, 5.621], [8.941, 3.034, 9.394], [2.929, 4.352, 11.712], [0.268, 4.088, 5.577], [0.856, 7.983, 5.679], [8.35, 4.8, 23.597], [9.408, 8.28, 19.959], [1.806, 3.048, 23.221], [1.511, 3.13, 17.886], [8.348, 1.301, 23.593], [0.334, 10.049, 21.836], [9.721, 8.298, 22.122], [2.006, 0.004, 17.557], [7.228, 8.101, 15.575], [0.332, 3.05, 21.834], [6.027, 8.297, 17.382], [7.004, 3.567, 17.512], [9.469, 2.975, 18.084], [3.057, 10.056, 21.638], [4.085, 8.3, 20.109], [1.807, 10.049, 23.223], [1.807, 6.547, 23.217], [7.057, 6.548, 23.225], [2.216, 4.745, 15.154], [2.917, 3.044, 19.47], [4.473, 8.3, 22.119], [3.062, 9.992, 19.468], [3.101, 8.301, 23.589], [0.308, 1.352, 18.398], [8.019, 6.595, 19.532], [8.335, 0.189, 14.248], [7.053, 3.048, 23.222], [2.667, 1.876, 15.569], [8.072, 3.099, 19.592], [0.293, 4.833, 18.354], [0.658, 1.3, 23.649], [6.792, 6.422, 17.79], [3.101, 4.798, 23.588], [9.72, 1.299, 22.122], [8.902, 8.93, 14.649], [5.91, 8.302, 23.65], [5.583, 3.048, 21.831], [1.761, 1.296, 19.755], [9.478, 1.383, 20.024], [4.608, 4.901, 16.333], [8.158, 10.035, 19.468], [3.059, 6.55, 21.633], [1.704, 8.417, 19.325], [5.585, 6.55, 21.835], [4.468, 1.298, 22.122], [0.66, 4.801, 23.647], [10.126, 8.579, 16.176], [8.308, 10.049, 21.638], [7.056, 10.049, 23.222], [9.719, 4.799, 22.122], [8.351, 8.299, 23.595], [5.5, 4.907, 18.253], [0.66, 8.296, 23.648], [2.871, 6.697, 19.558], [3.187, 6.383, 16.245], [9.78, 10.111, 18.267], [5.45, 1.374, 16.146], [4.266, 1.23, 19.874], [6.93, 4.797, 19.796], [8.307, 6.549, 21.639], [0.335, 6.548, 21.828], [5.908, 4.799, 23.646], [6.938, 8.322, 19.396], [1.779, 4.878, 19.723], [4.472, 4.798, 22.117], [5.907, 1.298, 23.648], [3.054, 3.044, 21.634], [3.099, 1.3, 23.597], [4.254, 4.781, 19.91], [8.305, 3.052, 21.638], [9.504, 4.727, 19.98], [5.587, 10.05, 21.829], [9.065, 2.859, 15.116], [2.19, 7.288, 14.547], [2.861, 5.489, 13.303], [4.417, 2.916, 15.686], [4.407, 6.661, 13.12], [2.376, 9.032, 12.446], [9.513, 6.495, 18.162], [7.062, 10.078, 17.66], [0.729, 2.619, 13.458], [7.003, 1.379, 19.503], [5.558, 1.01, 18.085], [6.677, 5.251, 13.78], [6.083, 7.109, 14.119], [0.728, 3.167, 15.354], [8.06, 1.916, 13.901], [1.644, 6.466, 17.64], [8.538, 3.737, 16.562], [4.537, 9.742, 18.01], [0.078, 8.206, 18.038], [4.224, 6.691, 18.06], [4.37, 2.954, 17.957], [0.052, 8.612, 13.523], [4.772, 7.603, 15.722]]}, "run_times": ["melt and quench of 2 cells with the learned potential PET-MAD, 64 runs (167 atoms): 3,161 to 8,061 s each on 4 vCPUs (AMD EPYC).", "r²SCAN relaxation, 128 runs (167 atoms): 102 to 1,540 s each on 16 vCPUs (AMD EPYC, Intel Xeon).", "HSE06 single point, 4 runs (167 atoms): 429 to 644 s each on 16 vCPUs (AMD EPYC)."]}